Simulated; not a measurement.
{"formula": "Li2NpHfO6", "space_group": "P2_1/c", "property": "band gap", "method": {"name": "HSE06, without phonons or spin–orbit coupling", "program": "dft", "known_error": "We have no test on such magnets, and in our tests on four magnetic dioxides of actinides HSE06 missed the measured gap by 0.3 eV on average."}, "notes": ["Whether the gap is direct is judged in the zone of the magnetic cell, which is twice as large as the crystal's primitive cell and folds its bands.", "Spin–orbit coupling, which is left out, splits a partly filled f shell, and may change this gap markedly.", "The remaining notes are on the crystal's structure and ground state.", "A partly filled 5f shell has several states in r²SCAN, and a calculation can end in one that is up to 0.1 eV per atom above the lowest, with another gap and another ranking of the magnetic orders.", "The ground state's moments on neptunium are the spins alone, without the orbital moments that spin–orbit coupling brings. The real moments on neptunium, and their order, may be quite different, or they may vanish.", "r²SCAN puts the filled 5f levels of neptunium too high and the empty ones too low, so the real gap may be much wider than r²SCAN's, as it was by 1.5 to 2 eV in our tests of three dioxides.", "r²SCAN can choose the wrong magnetic order, or give one to a crystal that really has none."], "caution": "The crystal's structure or ground state is in some doubt; see the notes after the results.", "values": {"band_gap_eV": 3.94, "gap_type": "indirect, but nearly direct", "least_direct_gap_eV": 3.95, "band_gap_with_spin_orbit_eV": null}, "structure": {"cell": {"a": 5.322, "b": 5.635, "c": 9.463, "beta": 124.22}, "sites": [["Li", "4e", 0.247, 0.0198, 0.7496], ["Np", "2a", 0, 0, 0], ["Hf", "2d", 0.5, 0, 0.5], ["O", "4e", 0.1213, 0.5357, 0.7495], ["O", "4e", 0.2403, 0.1881, 0.5636], ["O", "4e", 0.3844, 0.6855, 0.5647]], "relaxed_in": "r²SCAN", "starting_structure": "a calculated one from the Alexandria database"}, "ground_state": {"method": "r²SCAN", "program": "dft", "energy_above_hull_meV_per_atom": 65, "band_gap_eV": 2.14, "band_gap_with_spin_orbit_eV": 1.84, "magnetic_order": "antiferromagnetic"}, "notes_on_the_results": {"notes": ["HSE06 with spin–orbit coupling isn't set up here for magnets. The change that the coupling makes in r²SCAN would leave a gap of 3.63 eV, but what it does to this partly filled shell there needn't hold in HSE06.", "The remaining notes are on the crystal's structure and ground state.", "The ground state's band edges weren't searched for again with spin–orbit coupling, so its gap with that may be too wide."]}, "run_times": {"this_property": ["HSE06 single point (40 atoms, 16 k-points, spin-polarised): 11 min on 16 vCPUs (Intel Xeon).", "HSE06 single point (40 atoms, 16 k-points, spin-polarised): 5.0 min on 32 vCPUs (AMD EPYC).", "PBEsol+U single point, 2 runs (40 atoms, 9 k-points, spin-polarised): 11 to 18 s each on 4 vCPUs (AMD EPYC).", "PBEsol+U search for the lowest filling of the orbitals (40 atoms, 9 k-points, spin-polarised, light settings): 24 s on 4 vCPUs (AMD EPYC).", "Together these used 5.7 vCPU-hours."]}}